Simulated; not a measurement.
{"material": "amorphous Zr₆₉Al₁₈Ti₁₃ oxide", "family": "optical oxide films and glasses", "design": {"base": "Zr", "second": "Ti", "second_percent": 13, "third": "Al", "third_percent": 18, "fourth": null, "fourth_percent": 0}, "nominal_atomic_percent": {"Al": 6.19, "O": 65.64, "Ti": 4.47, "Zr": 23.71}, "method": "The learned potential PET-MAD-S 1.6 cooled 6 melts of about 100 atoms (starting temperature 3200 to 3900 K) at 71 to 260 K/ps, with its pressure corrected to DFT's, to 45% of their starting temperature, and then to 300 K in a few ps. r²SCAN+rVV10 then relaxed each glass's atoms and volume at 0 K. Springs kept the hot anions from pairing. So fast a quench leaves more disorder than a real glass has, and the composition may really crystallise or unmix. VASP then calculated the cells in r²SCAN+rVV10 at one k-point, without spin. A cell counts as relaxed if no force is over 0.15 eV/Å. A learned potential proposes how the ions follow a strain or a field, and directions in which it slides are pinned. That can leave one cell's modulus a fifth too high. The moduli are Voigt's averages, an upper bound. Neighbours are counted within 1.32 times the cation's usual distance to its three nearest anions, and their means are over the cations. The mean bond length averages each kind of bond's median. The formation energy is from the elements' crystals and molecules, whose runs had their own cutoff and k-meshes, with no correction. The electrons' responses are plain r²SCAN's. The spectrum is of independent electrons on a finer mesh, with the empty bands raised by HSE06's shift. Tauc's line is fitted where α is 30,000 to 200,000 per cm, and no gap is given where it ends well below the cells' lowest transitions. The index is at 633 nm, from ε∞ in a finite field, with that spectrum's dispersion.", "check_against_measurements": {"summary": "Against measurements on dense films and bulk glasses of oxides and oxynitrides, this method's mean error, and its root-mean-square error in a change, were: density 1% low and 5% (45 cases); Young's modulus 18% low and 21% (29 cases); index 1% high and 3% (34 cases); dielectric constant κ 3% low and 37% (76 cases); Tauc gap 13% low and 23% (31 cases, and 1 with no value). Over amorphous materials of all sorts, they were 1% high and 2% for 50 bond lengths, and 1% high and 13% for 53 coordination numbers. No formation energy or thermal conductivity was compared.", "properties": {"density": {"bar": "met", "least_change_taken_as_resolved": "12%"}, "Young's modulus": {"bar": "missed, with an error in a change of 21% (23% among films), against a bar of 11% and 64% for predicting no change", "least_change_taken_as_resolved": "26%"}, "refractive index": {"bar": "missed, with an error in a change of 4.1% among films, against a bar of 3.5% and 19% for predicting no change", "least_change_taken_as_resolved": "7%"}, "dielectric constant κ": {"bar": "missed, with an error in a change of 37% (45% among films), against a bar of 15% and 90% for predicting no change", "least_change_taken_as_resolved": "57%"}, "Tauc gap": {"bar": "missed, with an error in a change of 23%, against a bar of 9% and 39% for predicting no change", "least_change_taken_as_resolved": "26%"}, "mean bond length": {"bar": "missed, with an error in a change of 2.7% among films, against a bar of 2% and 22% for predicting no change", "least_change_taken_as_resolved": "4%"}, "mean coordination number": {"bar": "missed, with an error in a change of 13% (15% among films), against a bar of 10% and 69% for predicting no change", "least_change_taken_as_resolved": "17%"}}}, "known_limit": "In the comparison with measurements, five of nine films with much La or Zr had a calculated κ of 1.6 to 1.8 times the measured one, though two of LaLuO₃ had a third too little. So a rise in κ that comes from adding either may not be real.", "density_g_per_cm3": {"mean": 5.035, "standard_error": 0.058, "cells": 6}, "youngs_modulus_gpa": {"mean": 142.496, "standard_error": 5.749, "cells": 6}, "refractive_index": {"mean": 2.15, "standard_error": 0.015, "cells": 4}, "static_dielectric_constant": {"mean": 21.745, "standard_error": 0.634, "cells": 4}, "tauc_gap_ev": {"mean": 4.449, "standard_error": 0.101, "cells": 4}, "mean_coordination": {"mean": 6.22, "standard_error": 0.082, "cells": 6}, "mean_bond_length_angstrom": {"mean": 2.072, "standard_error": 0.007, "cells": 6}, "formation_energy_ev_per_atom": {"mean": -3.541, "standard_error": 0.003, "cells": 6}, "reuss_lower_bound_on_youngs_modulus_gpa": 129.531, "neighbours": {"Al": {"O": {"number": 4.778, "median_distance_angstrom": 1.824}}, "O": {"Al": {"number": 0.439, "median_distance_angstrom": 1.824}, "Ti": {"number": 0.393, "median_distance_angstrom": 1.94}, "Zr": {"number": 2.421, "median_distance_angstrom": 2.139}}, "Ti": {"O": {"number": 5.704, "median_distance_angstrom": 1.94}}, "Zr": {"O": {"number": 6.683, "median_distance_angstrom": 2.139}}}, "spectrum": {"note": "Near and below the gap it includes the defect states that so fast a quench leaves.", "photon_energy_ev": [3.4, 3.9, 4.4, 4.9, 5.4, 5.9, 6.4, 6.9, 7.4], "epsilon_2": [0.0, 0.0, 0.037, 0.245, 0.996, 1.858, 2.911, 4.074, 4.892]}, "notes_on_the_results": {"remarks": ["1 of the 6 melts showed Bragg peaks at first, and ended amorphous only when cooled again, faster.", "HSE06's highest filled and lowest empty levels at Γ, which may be a defect's, lie 4.66, 4.61, 4.66, 4.08 eV apart in the cells. It puts the six levels on each side of the gap 1.23 eV further apart, on average, than r²SCAN does.", "Tauc's line is fitted to the cells' mean r²SCAN spectrum of independent electrons, raised by that much, where α is 30,000 to 200,000 cm⁻¹. α first reaches 10,000 cm⁻¹ at 4.70 eV and 100,000 cm⁻¹ at 5.40 eV.", "The cells' own indices are 2.130, 2.141, 2.193, 2.137, and those cells' mean density is 4.981 g/cm³."]}, "run_times": ["melt and quench on the learned potential PET-MAD-S 1.6 (with VASP's single points, to correct its pressure), 6 runs (99 to 102 atoms): 4,837 to 8,271 s each on 4 vCPUs (AMD EPYC, Intel Xeon).", "r²SCAN+rVV10 relaxation in VASP, 6 runs (99 to 102 atoms): 318 to 949 s each on 16 vCPUs (AMD EPYC, Intel Xeon).", "r²SCAN response to a field in VASP, 4 runs (99 to 102 atoms): 940 to 2,037 s each on 16 vCPUs (AMD EPYC, Intel Xeon).", "r²SCAN+rVV10 force constants in VASP, 4 runs (99 to 102 atoms): 531 to 1,302 s each on 16 vCPUs (AMD EPYC, Intel Xeon).", "r²SCAN+rVV10 elastic constants in VASP, 6 runs (99 to 102 atoms): 702 to 1,205 s each on 16 vCPUs (AMD EPYC, Intel Xeon).", "HSE06 levels in VASP, 4 runs (99 to 102 atoms): 188 to 298 s each on 16 vCPUs (AMD EPYC, Intel Xeon).", "r²SCAN optical spectrum in VASP, 4 runs (99 to 102 atoms): 919 to 1,029 s each on 16 vCPUs (AMD EPYC)."]}